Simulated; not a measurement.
{"formula": "MnIrGa", "space_group": "P-62m", "property": "relaxed structure and formation energy", "method": {"name": "r²SCAN", "program": "our DFT code", "known_error": "On magnetic metals in our tests, it missed measured formation enthalpies by 0.08 eV per atom and volumes by 2% on average. Its competing phases and elements may have used any of our builds. Put on one zero, their energies agreed within 0.13 meV per atom in nine of ten, but about one magnetic run in fifty ended in another state."}, "notes": ["A learned potential took the relaxation's first steps, and DFT finished it. No distortion of lower symmetry was looked for, except any that an order of spins or orbitals brings, so the crystal may be unstable against one.", "The values with spin–orbit coupling rest on a further run, with no atom moved and the spins started along c. All the others leave it out. In our tests on six compounds, our DFT code and VASP differed by 0.01 eV per atom on average in the coupling's effect on the formation energy.", "The hull is built from a list of measured and predicted phases of these elements, in the same method. Most of those were relaxed by a learned potential and then loosely by DFT, which in a few left the potential's cell as it was.", "In our tests the cohesive energies of 22 transition metals missed by 0.4 eV per atom on average, and a compound carries its elements' errors in proportion.", "The states at the Fermi level are averaged over about 0.1 eV.", "A label such as Ir1 counts that element's sites, in the structure's order.", "The formation energy is relative to antiferromagnetic δ-Mn (lower in r²SCAN than its usual form), fcc Ir and α-Ga.", "Our list of phases has no other structure of this formula, so none was compared.", "r²SCAN can give a metal moments that are too large, or that the real one lacks, and can choose the wrong order.", "r²SCAN's large moments on Mn made several metals' volumes over 5% too large in our tests."], "values": {"formation_energy_eV_per_atom": -0.506, "energy_above_hull_meV_per_atom": 0, "cohesive_energy_eV_per_atom": 4.9, "band_gap_eV": 0.0, "states_at_fermi_level_per_eV_per_atom": 0.4, "unenhanced_sommerfeld_coefficient_mJ_per_K2_per_mol_of_atoms": 0.94, "density_g_per_cm3": 12.08, "volume_Å3_per_atom": 14.52, "magnetic_order": "antiferromagnetic", "kind_of_order_is_decided_in_this_method": true, "net_moment_μB_per_formula_unit": 0.0, "formation_energy_with_spin_orbit_eV_per_atom": -0.493, "band_gap_with_spin_orbit_eV": 0.0, "states_at_fermi_level_with_spin_orbit_per_eV_per_atom": 0.44, "dimensions_of_bonding": 3, "is_polar": false, "nearest_neighbours_Å": {"Ir–Ga": 2.54, "Mn–Ir": 2.68}, "neighbours": {"Mn": "5 Ir (4 at 2.68 and 1 at 2.75 Å), 6 Ga (2 at 2.78 and 4 at 2.88 Å) and 2 Mn at 2.90 Å", "Ir1": "6 Ga at 2.54 Å, 3 Mn at 2.75 Å and 2 Ir at 2.90 Å", "Ir2": "3 Ga at 2.58 Å, 6 Mn at 2.68 Å and 2 Ir at 2.90 Å", "Ga": "4 Ir (2 at 2.54 and 2 at 2.58 Å), 6 Mn (2 at 2.78 and 4 at 2.88 Å) and 2 Ga at 2.90 Å [anticuboctahedron]"}, "lowest_mixture_of_other_formulas": [{"formula": "MnIr2Ga4", "space_group": "R-3m", "share_of_atoms": 0.583, "formation_energy_eV_per_atom": -0.496, "structure_is_by_analogy": true}, {"formula": "Mn2Ir", "space_group": "Cmcm", "share_of_atoms": 0.25, "formation_energy_eV_per_atom": -0.408, "structure_is_from": "Alexandria"}, {"formula": "MnIr", "space_group": "P4/mmm", "share_of_atoms": 0.167, "formation_energy_eV_per_atom": -0.471, "structure_is_by_analogy": true}], "energy_above_that_mixture_meV_per_atom": -36}, "structure": {"cell": {"a": 7.208, "c": 2.904}, "sites": [["Mn", "3f", 0.3819, 0, 0], ["Ir", "1a", 0, 0, 0], ["Ir", "2d", "1/3", "2/3", 0.5], ["Ga", "3g", 0.7107, 0, 0.5]], "relaxed_in": "r²SCAN", "before_relaxation": {"source": "a calculated one from the Alexandria database", "space_group": "P-62m", "cell": {"a": 7.231, "c": 2.914}, "sites": [["Mn", "3f", 0.381, 0, 0], ["Ir", "1a", 0, 0, 0], ["Ir", "2d", "1/3", "2/3", 0.5], ["Ga", "3g", 0.7081, 0, 0.5]]}}, "run_times": {"relaxation_and_ground_state": ["The learned potential PET-OMat, first guess at the structure, which DFT may not use (9 atoms): 8 s on 4 vCPUs (AMD EPYC).", "Our DFT code, r²SCAN single point, 6 runs (spin-polarised): from 7 s (9 atoms, 128 k-points) to 1.8 min (9 atoms, 833 k-points) on 4 vCPUs, summing to 6.0 min.", "Our DFT code, r²SCAN single point, 6 runs (18 atoms, spin-polarised): from 33 s to 57 s (both of those: 216 k-points, light settings) on 16 vCPUs (Intel Xeon), summing to 4.4 min.", "Our DFT code, r²SCAN relaxation, 4 runs (spin-polarised): from 15 s (9 atoms, 325 k-points, 5 steps) to 53 s (18 atoms, 147 k-points, 5 steps) on 16 vCPUs (Intel Xeon), summing to 2.4 min.", "Our DFT code, r²SCAN single point with band energies (18 atoms, 441 k-points, bands at 96 k-points, spin-polarised): 63 s on 16 vCPUs (Intel Xeon).", "Our DFT code, r²SCAN single point with density of states (18 atoms, 80 k-points, 640-point k-mesh for the density of states, spin-polarised): 24 s on 16 vCPUs (Intel Xeon).", "Our DFT code, r²SCAN+SOC single point with density of states (18 atoms, 80 k-points, 640-point k-mesh for the density of states): 69 s on 16 vCPUs (Intel Xeon).", "Together these used 2.9 vCPU-hours."]}}